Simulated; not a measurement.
{"formula": "GeO2", "space_group": "P3_121", "property": "the formation energy and the cohesive energy", "method": {"name": "the RPA on formation and cohesion, starting from the crystal as relaxed in r²SCAN", "program": "VASP 6.6.1", "as_run": ["VASP calculated the energy by the RPA, with exact exchange, on r²SCAN's orbitals, for the structure that r²SCAN relaxed, and moved no atom."], "by_quantity": ["formation energy, cohesive energy: RPA"], "in_general": "Exact exchange plus correlation in the random-phase approximation (RPA), on r²SCAN's orbitals, for the relaxed crystal, its elements and most free atoms, without vibrations. It takes metals and magnets. In our tests it missed 41 measured formation enthalpies by 0.05 eV per atom on average, and r²SCAN by 0.07. Twelve light insulators' cohesive energies were 0.1 to 0.4 eV per atom below the measurements in Goldzak et al. (2022). VASP gives the exchange and correlation energies. In a second check, our DFT code repeats them for the crystal and most elements, but no free atom. Our own scripts combine and extrapolate runs with several cutoffs, k-meshes, boxes and frozen cores.", "caveats": ["In our tests the RPA bound most nonmagnetic oxides and fluorides too weakly, usually by under 0.1 eV per atom, and at worst by about 0.2.", "The error is judged from the changes with the k-mesh and from tests against a second program. The cohesive energy's error also has an allowance for the free atoms, which is largest, and partly a guess, for an open d shell. Both errors leave out the RPA's own error.", "The RPA's orbitals, r²SCAN's and not PBEsol's, were chosen here partly because they matched measured energies and volumes slightly better, in tests that may have included this crystal."]}, "notes": ["VASP calculated the energy by the RPA, with exact exchange, on r²SCAN's orbitals, for the structure that r²SCAN relaxed, and moved no atom.", "The exact exchange has a correction for the frozen outer core of Ge, from separate runs with and without those shells in the valence.", "The error is judged from the changes with the k-mesh and from tests against a second program. The cohesive energy's error also has an allowance for the free atoms, which is largest, and partly a guess, for an open d shell. Both errors leave out the RPA's own error. Between two forms of one formula the elements cancel, which usually leaves an error of 0.01 to 0.025 eV per atom. The calculations went as far as 36 k-points for GeO₂, with reduced cutoffs on the finest mesh."], "values": {"formation_energy_by_the_RPA_in_eV_per_atom": -1.83, "cohesive_energy_by_the_RPA_in_eV_per_atom": 4.76}, "structure": {"cell": {"a": 4.988, "c": 5.676}, "sites": [["Ge", "3a", 0.4511, 0, "1/3"], ["O", "6c", 0.093, 0.6969, 0.4233]], "relaxed_in": "r²SCAN", "starting_structure": "a measured one from the Crystallography Open Database"}, "notes_on_the_results": {"notes": ["Formation energy by the RPA: −1.83 ± 0.03 eV per atom, from Ge (space group Fd-3m) and O₂ molecules, whose energies were found beforehand. Solid Ge is as r²SCAN+rVV10 relaxed it.", "r²SCAN itself gives a formation energy of −1.760 eV per atom. In our tests the RPA bound most nonmagnetic oxides and fluorides too weakly, usually by under 0.1 eV per atom, and at worst by about 0.2.", "Cohesive energy by the RPA: 4.76 ± 0.05 eV per atom, from free atoms, without zero-point motion. For comparison, it gives 3.87 for Ge and 2.46 for O₂ molecules, in eV per atom.", "r²SCAN itself gives a cohesive energy of 4.95 eV per atom. On the same structure as the RPA, exact exchange alone gives 2.9 eV per atom."], "on_the_method": {"uncertainty_of_the_calculation": {"formation energy": "0.03 eV per atom", "cohesive energy": "0.05 eV per atom"}}}, "run_times": {"this_calculation": ["Choice of k-meshes: 1 s on 4 vCPUs (AMD EPYC).", "VASP, r²SCAN ground state, 4 runs (9 atoms): from 19 s (2×2×2 k-mesh) to 2.3 min (864 k-points) on 16 vCPUs, summing to 3.6 min.", "VASP, RPA@r²SCAN total energy with its ground state (9 atoms, 2×2×2 k-mesh, 540 eV cutoff, all bands, 360 eV response cutoff): 23 min on 32 vCPUs (AMD EPYC).", "VASP, EXX@r²SCAN energy with its ground state, 2 runs (9 atoms, 2×2×2 k-mesh): 27 to 43 s each on 16 vCPUs (AMD EPYC).", "VASP, RPA@r²SCAN total energy at reduced cutoffs with its ground state, 2 runs (9 atoms, 400 eV cutoff, bands to 220 eV, 150 eV response cutoff): 1.8 min (2×2×2 k-mesh) and 10 min (18 k-points) on 16 vCPUs.", "VASP, RPA@r²SCAN total energy at reduced cutoffs with its ground state (9 atoms, 36 k-points, 400 eV cutoff, bands to 220 eV, 150 eV response cutoff): 8.2 min on 32 vCPUs (AMD EPYC).", "Together these used 21 vCPU-hours."]}}